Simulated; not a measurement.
{"formula": "Mn2Fe", "space_group": "I4/mmm", "property": "optical response and colour of a metal", "method": {"name": "r²SCAN", "program": "dft", "known_error": "In our tests on 21 metals, its reflectance near 633 nm missed the measured one by 4 percentage points in the median, but by 19 to 28 in copper, TiN and AuAl₂, and in an earlier test by 38 in VN."}, "notes": ["The spectrum is that of independent particles, without local fields or spin–orbit coupling. The free electrons' damping isn't calculated, but taken as 0.1 eV. The transitions between bands are smeared by 0.1 eV, and their lifetimes, which would smooth peaks and dips, are left out.", "A reflectance is a flat surface's at normal incidence, and the colour is that of its mirror reflection in daylight. They and ε are means over polarisations. The film is free-standing and has that mean ε, and the sunlight is AM1.5G. The sphere is far smaller than the wavelength, and a value for a range is a mean over photon energy.", "These are the figures of the magnetic order that is given, and can change much with that order. The plasma energy and colour can be far off if the moments are false.", "The lowest plasmon is taken as the first energy at which ε₁ rises through zero with an ε₂ under 2, or under 5 if that zero is sharp. The strongest peak of energy loss can lie far higher. Over 8 eV ε₁ often grazes zero, so the plasmon can be many eV wide, and another zero could have counted. Its energy hasn't been tested against measurement.", "The remaining notes are on the crystal's structure and ground state.", "r²SCAN puts the magnetic metals Cr, Fe and Co too low in energy beside many of their compounds, so one that has been made can seem unstable, most of all where that element is among its competing phases.", "r²SCAN can give a metal moments that are too large, or that the real one lacks, and can choose the wrong order.", "r²SCAN's large moments on Mn made several metals' volumes over 5% too large in our tests."], "structure": {"cell": {"a": 2.666, "c": 11.543}, "sites": [["Mn", "4e", 0, 0, 0.3366], ["Fe", "2a", 0, 0, 0]], "relaxed_in": "r²SCAN", "starting_structure": "a calculated one from the Alexandria database"}, "values": {"unscreened_plasma_energy_of_free_electrons_eV": 3.42, "least_unscreened_plasma_energy_over_polarisations_eV": 3.35, "polarisation_of_plasmon_and_onset": "none, as they are those of the mean ε", "lowest_plasmon_eV": 10.93, "interband_onset_eV": null, "reflectance_percent": {"450 nm": 54, "550 nm": 53, "633 nm": 62, "650 nm": 64}, "permittivity_at_633_nm": {"ε1": -7.7, "ε2": 17}, "interband_ε2": {"0.5 eV": 53, "0.75 eV": 41, "1 eV": 46, "1.25 eV": 36, "1.5 eV": 39, "2 eV": 16, "3 eV": 13, "5 eV": 6.8}, "plasmonic_quality_−ε1/ε2_at_633_nm": 0.47, "colour_CIELAB": {"L*": 79, "a*": 5, "b*": 1, "C*": 5}, "sunlight_absorbed_by_an_opaque_piece_percent": 39, "daylight_through_a_10_nm_film_percent": 27, "width_of_hyperbolic_range_eV": 0.0, "absorption_of_a_small_sphere_in_water_um2_per_um3": {"400 to 700 nm": 16, "700 to 1350 nm": 3.7}, "mean_interband_ε2_from_800_to_2500_nm": 41}, "ground_state": {"method": "r²SCAN", "program": "dft", "energy_above_hull_meV_per_atom": 84, "magnetic_order": "antiferromagnetic"}, "notes_on_the_results": {"notes": ["The free electrons' plasma energy is 3.42 eV (3.3 across c and 3.6 along c). The mean ε₁ first rises through zero at 0.67 eV, but with an ε₂ of 39 that is too damped to count as a plasmon. The lowest zero that is sharp, or has little loss, is the plasmon at 10.93 eV.", "Up to 8 eV, the mean ε₂ of the transitions between bands has a local peak of 5.0 at 7.0 eV. It is already over 1 at 0.3 eV, the lowest energy that is looked at, so no onset is given. A clear window, in which it stays under 1 just above the plasmon, is looked for only where the plasmon lies under 5 eV.", "At 633 nm, by axis, ε is −4.4 + 17i across c and −14 + 16i along c. Depending on the polarisation, it reflects 57% across c and 71% along c, a contrast of 15 points by the unrounded values.", "The absorption of a small sphere of it in water has no strong, clear peak between 0.5 and 5 eV, but rises to 79 μm² per μm³ by 5 eV. The sphere's plasmon needs ε₁ near −3.5 and a small ε₂.", "From 0.93 eV to 1.57 eV, ε₁ is negative for one polarisation and positive for another, and that is the widest of several such stretches. But to count as hyperbolic it has to be larger in size than ε₂ in both, and no such range is 0.05 eV wide. Within that stretch it comes nearest at 1.49 eV, where ε is −8.3 + 33i across c and 13 + 52i along c.", "The remaining notes are on the crystal's structure and ground state.", "Another structure of this formula, one from Alexandria in space group I4/mmm too but with its atoms arranged differently, lies 33 meV per atom below the crystal."]}, "run_times": {"this_property": ["r²SCAN single point with independent-particle optics (6 atoms, 1,014 k-points, 507-point k-mesh for the optics, 104 bands, k·p interpolation between the k-points, spin-polarised): 5.3 min on 4 vCPUs (Intel Xeon)."]}}